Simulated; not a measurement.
{"formula": "LiInS2", "space_group": "Pna2_1", "property": "infrared spectrum", "method": {"name": "r²SCAN, from the harmonic vibrations at Γ and the Born charges", "program": "dft", "known_error": "In our tests of r²SCAN on 200 measured infrared and Raman lines of 41 crystals, half of the frequencies were within 1.6% and nine in ten within 7%, soft ones worst, but no intensity was compared with a measurement."}, "notes": ["By symmetry, the optical modes are 12A2, seen in Raman spectra alone; and 11A1 + 11B1 + 11B2, seen in both Raman and infrared spectra.", "The lines are at their harmonic, transverse frequencies. Stability away from Γ wasn't calculated. Intensities are areas, averaged over directions and for a mole of the formula as it's written. A relative one has the largest as 100, and is null where symmetry forbids the line. Brackets give the direction of the field that is absorbed. Only the main shares of the kinetic energy are given.", "The remaining notes are on the crystal's structure and ground state.", "The gap in r²SCAN is typically 20 to 30% too narrow, by our tests."], "caution": "Some of these results are doubtful; see the notes after them.", "values": {"infrared_active_lines": 33, "strongest_line_cm-1": 312, "its_intensity_km_per_mol": 201, "total_intensity_km_per_mol": 1344, "highest_polar_longitudinal_frequency_cm-1": 410, "lines": [{"frequency_cm-1": 56, "symmetry": "A1 (∥ c)", "relative_intensity": 0, "raman_active": true, "kinetic_energy": "In 77%, S 22%"}, {"frequency_cm-1": 60, "symmetry": "A2", "relative_intensity": null, "raman_active": true, "kinetic_energy": "In 69%, S 29%"}, {"frequency_cm-1": 61, "symmetry": "B1 (∥ a)", "relative_intensity": 0, "raman_active": true, "kinetic_energy": "In 67%, S 30%"}, {"frequency_cm-1": 68, "symmetry": "A2", "relative_intensity": null, "raman_active": true, "kinetic_energy": "In 81%, S 19%"}, {"frequency_cm-1": 88, "symmetry": "A1 (∥ c)", "relative_intensity": 0, "raman_active": true, "kinetic_energy": "In 75%, S 22%"}, {"frequency_cm-1": 93, "symmetry": "B1 (∥ a)", "relative_intensity": 0, "raman_active": true, "kinetic_energy": "In 67%, S 29%"}, {"frequency_cm-1": 95, "symmetry": "B2 (∥ b)", "relative_intensity": 0, "raman_active": true, "kinetic_energy": "In 71%, S 26%"}, {"frequency_cm-1": 105, "symmetry": "B2 (∥ b)", "relative_intensity": 0, "raman_active": true, "kinetic_energy": "In 84%"}, {"frequency_cm-1": 115, "symmetry": "A1 (∥ c)", "relative_intensity": 0, "raman_active": true, "kinetic_energy": "S 80%, Li 15%"}, {"frequency_cm-1": 117, "symmetry": "A2", "relative_intensity": null, "raman_active": true, "kinetic_energy": "In 80%, S 18%"}, {"frequency_cm-1": 127, "symmetry": "B1 (∥ a)", "relative_intensity": 14, "raman_active": true, "kinetic_energy": "S 64%, In 24%"}, {"frequency_cm-1": 128, "symmetry": "A2", "relative_intensity": null, "raman_active": true, "kinetic_energy": "S 80%"}, {"frequency_cm-1": 131, "symmetry": "A1 (∥ c)", "relative_intensity": 12, "raman_active": true, "kinetic_energy": "S 66%, In 22%"}, {"frequency_cm-1": 145, "symmetry": "B2 (∥ b)", "relative_intensity": 3, "raman_active": true, "kinetic_energy": "S 70%, In 16%"}, {"frequency_cm-1": 158, "symmetry": "A2", "relative_intensity": null, "raman_active": true, "kinetic_energy": "S 84%"}, {"frequency_cm-1": 167, "symmetry": "B1 (∥ a)", "relative_intensity": 1, "raman_active": true, "kinetic_energy": "S 78%, In 15%"}, {"frequency_cm-1": 191, "symmetry": "B2 (∥ b)", "relative_intensity": 0, "raman_active": true, "kinetic_energy": "S 97%"}, {"frequency_cm-1": 251, "symmetry": "A2", "relative_intensity": null, "raman_active": true, "kinetic_energy": "S 80%", "motion": "stretches In–S"}, {"frequency_cm-1": 263, "symmetry": "B1 (∥ a)", "relative_intensity": 5, "raman_active": true, "kinetic_energy": "S 72%, In 19%", "motion": "stretches In–S"}, {"frequency_cm-1": 264, "symmetry": "A1 (∥ c)", "relative_intensity": 13, "raman_active": true, "kinetic_energy": "S 87%", "motion": "stretches In–S"}, {"frequency_cm-1": 269, "symmetry": "A1 (∥ c)", "relative_intensity": 24, "raman_active": true, "kinetic_energy": "S 73%, In 21%", "motion": "stretches In–S"}, {"frequency_cm-1": 272, "symmetry": "B2 (∥ b)", "relative_intensity": 45, "raman_active": true, "kinetic_energy": "S 57%, In 30%", "motion": "stretches In–S"}, {"frequency_cm-1": 283, "symmetry": "B2 (∥ b)", "relative_intensity": 0, "raman_active": true, "kinetic_energy": "S 62%, In 23%", "motion": "stretches In–S"}, {"frequency_cm-1": 293, "symmetry": "A2", "relative_intensity": null, "raman_active": true, "kinetic_energy": "S 73%, In 24%", "motion": "stretches In–S"}, {"frequency_cm-1": 299, "symmetry": "B1 (∥ a)", "relative_intensity": 0, "raman_active": true, "kinetic_energy": "S 74%, In 22%", "motion": "stretches In–S"}, {"frequency_cm-1": 307, "symmetry": "A1 (∥ c)", "relative_intensity": 3, "raman_active": true, "kinetic_energy": "S 82%, In 15%", "motion": "stretches In–S"}, {"frequency_cm-1": 312, "symmetry": "B1 (∥ a)", "relative_intensity": 100, "raman_active": true, "kinetic_energy": "S 81%", "motion": "stretches In–S"}, {"frequency_cm-1": 313, "symmetry": "A2", "relative_intensity": null, "raman_active": true, "kinetic_energy": "S 78%", "motion": "stretches In–S"}, {"frequency_cm-1": 318, "symmetry": "A1 (∥ c)", "relative_intensity": 78, "raman_active": true, "kinetic_energy": "S 78%", "motion": "stretches In–S"}, {"frequency_cm-1": 319, "symmetry": "B2 (∥ b)", "relative_intensity": 28, "raman_active": true, "kinetic_energy": "S 88%", "motion": "stretches In–S"}, {"frequency_cm-1": 324, "symmetry": "B1 (∥ a)", "relative_intensity": 3, "raman_active": true, "kinetic_energy": "S 82%", "motion": "stretches In–S"}, {"frequency_cm-1": 326, "symmetry": "A2", "relative_intensity": null, "raman_active": true, "kinetic_energy": "S 79%", "motion": "stretches In–S"}, {"frequency_cm-1": 327, "symmetry": "B2 (∥ b)", "relative_intensity": 10, "raman_active": true, "kinetic_energy": "S 91%", "motion": "stretches In–S"}, {"frequency_cm-1": 338, "symmetry": "A1 (∥ c)", "relative_intensity": 13, "raman_active": true, "kinetic_energy": "Li 81%, S 19%", "motion": "stretches Li–S"}, {"frequency_cm-1": 340, "symmetry": "A2", "relative_intensity": null, "raman_active": true, "kinetic_energy": "Li 77%, S 22%", "motion": "stretches Li–S"}, {"frequency_cm-1": 343, "symmetry": "B2 (∥ b)", "relative_intensity": 44, "raman_active": true, "kinetic_energy": "Li 73%, S 26%", "motion": "stretches Li–S"}, {"frequency_cm-1": 345, "symmetry": "A1 (∥ c)", "relative_intensity": 87, "raman_active": true, "kinetic_energy": "Li 79%, S 20%", "motion": "stretches Li–S"}, {"frequency_cm-1": 348, "symmetry": "A2", "relative_intensity": null, "raman_active": true, "kinetic_energy": "Li 84%, S 16%", "motion": "stretches Li–S"}, {"frequency_cm-1": 348, "symmetry": "B1 (∥ a)", "relative_intensity": 17, "raman_active": true, "kinetic_energy": "Li 87%", "motion": "stretches Li–S"}, {"frequency_cm-1": 351, "symmetry": "B2 (∥ b)", "relative_intensity": 58, "raman_active": true, "kinetic_energy": "Li 83%, S 17%", "motion": "stretches Li–S"}, {"frequency_cm-1": 358, "symmetry": "B1 (∥ a)", "relative_intensity": 15, "raman_active": true, "kinetic_energy": "Li 77%, S 22%", "motion": "stretches Li–S"}, {"frequency_cm-1": 361, "symmetry": "A1 (∥ c)", "relative_intensity": 2, "raman_active": true, "kinetic_energy": "Li 83%, S 17%", "motion": "stretches Li–S"}, {"frequency_cm-1": 362, "symmetry": "B1 (∥ a)", "relative_intensity": 61, "raman_active": true, "kinetic_energy": "Li 78%, S 21%", "motion": "stretches Li–S"}, {"frequency_cm-1": 366, "symmetry": "B2 (∥ b)", "relative_intensity": 28, "raman_active": true, "kinetic_energy": "Li 84%, S 16%", "motion": "stretches Li–S"}, {"frequency_cm-1": 380, "symmetry": "A2", "relative_intensity": null, "raman_active": true, "kinetic_energy": "Li 75%, S 23%", "motion": "stretches Li–S"}]}, "structure": {"cell": {"a": 6.934, "b": 8.095, "c": 6.527}, "sites": [["Li", "4a", 0.0852, 0.1242, 0], ["In", "4a", 0.0812, 0.6256, 0.0019], ["S", "4a", 0.081, 0.6279, 0.3818], ["S", "4a", 0.083, 0.1231, 0.3751]], "relaxed_in": "r²SCAN", "starting_structure": "a measured one from the Crystallography Open Database"}, "measured": ["The measured highest infrared-active phonon that isn't an LO mode is 400 cm⁻¹, at room temperature, by infrared reflectivity, on a single crystal (Fossier et al., arXiv:physics/0307082, 2003).", "A measured frequency includes anharmonicity, which a harmonic one leaves out, and a mode that the measurement doesn't see can lie higher."], "ground_state": {"method": "r²SCAN", "program": "dft", "energy_above_hull_meV_per_atom": 0, "magnetic_order": "none"}, "notes_on_the_results": {"notes": ["Only a few kinds of bond are examined in naming a mode's motion, so it may also stretch others. The measured lines, matched by symmetry and order, are from Fossier et al. (arXiv:physics/0307082; at 300 K).", "The second strongest line, at 345 cm⁻¹, is 87% as strong as the strongest, so a small error could make them change places.", "The Born charges, as means over directions and each element's atoms, are 1.03 for Li, 2.76 for In and −1.89 for S. A line's dipole needn't follow from the mean Born charges, since their principal values run from −2.51 to −1.44 for S."]}, "run_times": {"this_property": ["r²SCAN DFPT Γ-point phonons, permittivity and Born charges with their ground state (16 atoms, 48 k-points, further k-points of its own for the field's response): 43 s on 16 vCPUs (AMD EPYC)."]}}